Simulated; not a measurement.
{"material": "amorphous SiO₂/largely crystalline HfO₂ with an oxide layer of 50% Ga and 50% Po", "family": "dipole layers between amorphous silica and largely crystalline hafnia", "design": {"dopant": "Ga", "codopant": "Po", "share": 50}, "added_cations_1e14_per_cm2": {"Ga": 3.63, "Po": 3.63}, "method": "Learned potentials made this structure. NEP89 quenched the two films, and PET-MAD relaxed them, and then, with every mass set to 25 u, melted the middle of the stack at 5000 K, held it at 3200 K for 4.5 ps, cooled it to 1400 K in 9 ps and then to 100 K, and relaxed it. r²SCAN at 500 eV (PAW, Γ point, dipole correction) then relaxed it for up to 12 steps, towards 0.12 eV/Å. Atoms tagged 0 stayed where the potentials put them, and those tagged 2 moved as one body. The undoped stacks' and crystalline oxides' values were calculated beforehand in the DFT code, with the same PAW files. A threshold shift is the vacuum step of a blank, which is the same stack with a layer of HfO₂, less this stack's.", "check_against_measurements": "This method missed its check: for six elements, differences between mean shifts were 0.32 V off, where 0.25 was allowed and predicting no change gives 0.44. That supports a large change's direction, and not its size. The other quantities are unchecked. No measured shift was compared for Ga. No measured shift was compared for Po.", "limits": "There is no silicon channel, gate metal or fixed charge, and the layer was put at the interface by hand. The potentials have no explicit long-range electrostatics. PET-MAD's energies favour large dipoles more than r²SCAN's do, so it probably exaggerates differences between layers. The slab's free faces can set its gap. The melt's height is fixed by an assumed volume for each oxide, which the added thickness mostly repeats.", "note": "This is one small glass. Its step scatters from glass to glass by 0.6 to 1.2 V, depending on the layer, so only the mean of many is a prediction. A state's shares are as the DFT code divides it among the atoms, and another division would give other shares.", "zero_of_the_shifts": "The blank only adds HfO₂ to HfO₂, which should shift nothing, yet its vacuum step lies 0.26 ± 0.05 V from that of the stack with no layer, for an unknown cause. So the zero of these shifts is unsure by about that much, and those from the blank were mostly more negative than the measured ones.", "threshold_shift_of_all_cells_V": {"mean": -0.516, "standard_error": 0.066, "cells": 127, "mean_from_the_stack_with_no_layer": -0.252}, "r2SCAN": {"vacuum_step_hafnia_less_silica_eV": -0.197, "slab_gap_eV": 2.155, "highest_filled_state_shares": {"O": 0.94, "Si": 0.0, "Hf": 0.05, "Po": 0.0, "Ga": 0.01}, "lowest_empty_state_shares": {"O": 0.48, "Si": 0.03, "Hf": 0.02, "Po": 0.46, "Ga": 0.0}, "threshold_shift_V": -0.719, "largest_force_left_eV_per_angstrom": 0.11, "dopants": {"Ga": {"effective_coordination_number": 4.18, "oxygen_bond_angstrom": 1.876, "share_of_its_oxygens_on_Si": 0.33, "share_of_its_oxygens_on_Hf": 0.73}, "Po": {"effective_coordination_number": 4.02, "oxygen_bond_angstrom": 2.112, "share_of_its_oxygens_on_Si": 0.36, "share_of_its_oxygens_on_Hf": 0.57}}, "Si_O_Si_bridges": 41, "oxygens_on_one_Si": 14, "O_O_bonds": 0}, "structure_from_the_learned_potentials": {"cell_angstrom": [10.5, 10.5, 30.0], "elements": "O O O O O O O O O O Si O O Si O Si O Si Si Si O O Si O Si Si O O O O O O O O O Si Si Si Si O O O O Si Si Si Si O O O O O O Si O Si Si Si O Si Si O O O Si O O O O O O O O O Hf O O Hf O O O O Hf Hf O Hf Hf O O O O O O O Hf Hf Hf O O O Hf O O O O Hf O O O O O Hf Hf O O O O Hf O O O Hf Hf O O Hf Hf O O O Hf O Hf O O Hf Hf O Hf O Hf O O O Po O Po O O Po O O O O O O Po Ga O O O Ga Ga O Ga O", "tags": "1111110101100110011011001100011111101000000011001010110101000101010000002122121222221111211211111221122111122212122222112121221122222111112122111111111111111111111111", "positions_angstrom": [[5.56, 8.632, 15.989], [3.627, 7.148, 13.072], [9.316, 9.85, 11.117], [1.114, 0.542, 10.501], [9.556, 5.475, 11.537], [10.266, 4.187, 16.477], [4.453, 9.65, 7.196], [2.162, 3.909, 16.085], [8.537, 1.467, 6.747], [8.192, 7.44, 10.579], [2.924, 5.939, 12.234], [7.376, 3.233, 5.434], [0.946, 4.693, 7.436], [1.798, 1.64, 13.54], [5.839, 0.043, 10.971], [6.876, 3.673, 9.357], [5.668, 2.308, 6.959], [6.138, 10.296, 12.542], [1.117, 2.163, 10.75], [7.638, 4.477, 6.475], [7.434, 4.796, 10.372], [6.972, 2.134, 9.871], [7.037, 1.801, 6.219], [3.736, 7.984, 9.254], [0.774, 2.971, 16.037], [10.328, 10.256, 9.946], [4.227, 7.091, 6.848], [0.634, 2.072, 7.027], [2.06, 8.692, 7.329], [9.666, 7.775, 12.727], [2.923, 4.64, 13.144], [3.701, 5.822, 10.768], [6.281, 9.698, 18.281], [10.204, 2.757, 11.362], [10.441, 5.355, 13.868], [10.15, 5.696, 7.459], [8.603, 8.529, 11.717], [1.544, 3.213, 7.765], [5.978, 0.838, 9.606], [6.539, 0.26, 5.842], [0.088, 8.867, 9.161], [5.784, 6.479, 8.824], [7.687, 3.846, 7.973], [4.573, 2.698, 8.085], [5.118, 7.732, 12.844], [4.695, 6.898, 10.019], [0.469, 8.68, 7.579], [9.09, 5.178, 6.334], [5.534, 7.508, 11.274], [5.279, 3.87, 8.999], [4.986, 9.322, 13.119], [10.352, 9.984, 6.804], [2.097, 2.22, 12.044], [3.054, 1.308, 19.826], [9.738, 0.863, 8.934], [10.465, 6.342, 12.603], [5.798, 6.813, 7.217], [8.632, 5.899, 10.282], [4.536, 1.378, 9.041], [9.944, 0.983, 7.333], [3.575, 8.362, 7.666], [7.45, 9.245, 12.608], [6.461, 5.6, 6.388], [0.672, 2.752, 14.319], [6.073, 9.755, 7.058], [3.084, 1.882, 14.426], [9.519, 5.755, 8.953], [6.605, 8.215, 6.906], [3.15, 3.108, 7.424], [6.627, 10.364, 8.474], [1.504, 2.949, 9.353], [10.481, 7.232, 7.062], [4.76, 1.36, 22.749], [5.221, 1.24, 16.283], [1.257, 8.081, 24.138], [1.255, 9.335, 22.555], [8.812, 10.116, 18.612], [6.506, 5.496, 23.038], [1.645, 1.928, 19.282], [1.26, 6.609, 22.751], [6.506, 4.122, 24.508], [8.254, 9.337, 22.556], [10.007, 5.498, 23.038], [4.759, 2.829, 24.14], [7.929, 0.226, 15.754], [9.93, 6.473, 19.276], [10.201, 1.19, 18.941], [9.91, 7.96, 20.72], [8.257, 6.612, 22.748], [8.667, 2.47, 18.506], [1.203, 4.898, 18.812], [1.26, 4.083, 22.558], [10.091, 2.648, 20.511], [6.544, 10.405, 20.948], [6.443, 6.394, 19.223], [1.189, 9.032, 20.514], [4.963, 9.185, 20.344], [3.009, 1.682, 24.566], [3.007, 4.122, 24.517], [2.784, 0.16, 20.955], [8.246, 3.65, 20.383], [10.002, 1.683, 24.566], [3.009, 6.933, 24.566], [8.205, 7.595, 18.936], [7.784, 3.39, 15.715], [6.354, 2.198, 15.066], [1.278, 7.471, 19.184], [6.506, 9.373, 24.514], [8.258, 1.365, 22.74], [4.757, 6.611, 22.747], [8.305, 5.009, 18.727], [10.005, 0.247, 23.039], [1.338, 3.77, 20.456], [6.506, 6.93, 24.565], [10.007, 6.933, 24.564], [4.763, 9.336, 22.553], [4.754, 4.084, 22.557], [3.007, 0.247, 23.038], [4.086, 0.411, 18.936], [0.424, 1.692, 16.89], [1.256, 1.36, 22.755], [3.146, 6.485, 19.33], [4.759, 8.081, 24.138], [10.01, 0.011, 20.834], [3.007, 9.374, 24.507], [8.257, 2.831, 24.134], [8.2, 9.19, 20.431], [4.76, 5.102, 19.271], [8.257, 4.089, 22.552], [6.512, 1.68, 24.563], [8.256, 8.081, 24.139], [10.006, 4.124, 24.51], [6.509, 0.244, 23.038], [2.736, 5.312, 20.949], [6.237, 1.158, 13.342], [1.25, 8.522, 17.25], [4.608, 10.108, 17.078], [2.65, 6.643, 17.183], [1.257, 2.832, 24.142], [10.428, 6.799, 17.22], [3.008, 5.494, 23.043], [10.002, 9.374, 24.511], [1.017, 9.931, 18.695], [6.767, 5.276, 20.899], [9.547, 10.25, 14.367], [6.083, 6.932, 13.894], [9.418, 3.489, 13.166], [3.494, 2.742, 20.472], [1.419, 6.511, 11.941], [7.834, 9.081, 17.09], [10.296, 9.313, 16.058], [6.477, 7.909, 20.661], [10.053, 5.181, 20.866], [4.769, 7.651, 18.82], [5.192, 3.834, 14.934], [2.86, 9.379, 16.576], [5.121, 6.646, 15.775], [3.435, 3.682, 14.611], [6.529, 2.744, 20.417], [1.006, 0.256, 13.67], [8.843, 1.627, 13.773], [8.573, 3.813, 17.259], [5.061, 3.787, 20.608], [6.583, 6.244, 17.048], [1.219, 5.436, 16.993], [3.142, 8.145, 20.629]]}, "structure_after_r2SCAN": {"cell_angstrom": [10.5, 10.5, 30.0], "elements": "O O O O O O O O O O Si O O Si O Si O Si Si Si O O Si O Si Si O O O O O O O O O Si Si Si Si O O O O Si Si Si Si O O O O O O Si O Si Si Si O Si Si O O O Si O O O O O O O O O Hf O O Hf O O O O Hf Hf O Hf Hf O O O O O O O Hf Hf Hf O O O Hf O O O O Hf O O O O O Hf Hf O O O O Hf O O O Hf Hf O O Hf Hf O O O Hf O Hf O O Hf Hf O Hf O Hf O O O Po O Po O O Po O O O O O O Po Ga O O O Ga Ga O Ga O", "tags": "1111110101100110011011001100011111101000000011001010110101000101010000002122121222221111211211111221122111122212122222112121221122222111112122111111111111111111111111", "positions_angstrom": [[6.268, 8.615, 15.863], [3.738, 7.154, 13.049], [9.415, 9.861, 11.141], [1.183, 0.545, 10.465], [9.663, 5.452, 11.544], [11.011, 4.211, 16.404], [4.453, 9.65, 7.196], [2.866, 3.847, 15.923], [8.537, 1.467, 6.747], [8.276, 7.406, 10.602], [3.137, 5.873, 12.239], [7.376, 3.233, 5.434], [0.946, 4.693, 7.436], [2.167, 1.695, 13.386], [5.895, 0.016, 10.967], [6.876, 3.673, 9.357], [5.668, 2.308, 6.959], [6.301, 10.235, 12.51], [1.24, 2.164, 10.753], [7.638, 4.477, 6.475], [7.48, 4.769, 10.385], [6.971, 2.132, 9.857], [7.037, 1.801, 6.219], [3.736, 7.984, 9.254], [1.449, 2.971, 15.907], [10.381, 10.277, 9.934], [4.227, 7.091, 6.848], [0.634, 2.072, 7.027], [2.06, 8.692, 7.329], [9.89, 7.776, 12.644], [3.337, 4.581, 13.138], [3.846, 5.787, 10.752], [6.948, 9.732, 18.145], [10.439, 2.768, 11.505], [10.61, 5.43, 13.902], [10.15, 5.696, 7.459], [8.741, 8.499, 11.7], [1.544, 3.213, 7.765], [5.978, 0.838, 9.606], [6.539, 0.26, 5.842], [0.088, 8.867, 9.161], [5.784, 6.479, 8.824], [7.687, 3.846, 7.973], [4.573, 2.698, 8.085], [5.235, 7.724, 12.822], [4.737, 6.933, 10.011], [0.469, 8.68, 7.579], [9.09, 5.178, 6.334], [5.583, 7.591, 11.224], [5.279, 3.87, 8.999], [5.143, 9.312, 13.158], [10.352, 9.984, 6.804], [2.414, 2.225, 11.873], [3.796, 1.354, 19.627], [9.738, 0.863, 8.934], [10.631, 6.307, 12.563], [5.798, 6.813, 7.217], [8.691, 5.855, 10.317], [4.536, 1.378, 9.041], [9.944, 0.983, 7.333], [3.575, 8.362, 7.666], [7.586, 9.17, 12.596], [6.461, 5.6, 6.388], [1.1, 2.797, 14.228], [6.073, 9.755, 7.058], [3.49, 1.822, 14.241], [9.519, 5.755, 8.953], [6.605, 8.215, 6.906], [3.15, 3.108, 7.424], [6.627, 10.364, 8.474], [1.504, 2.949, 9.353], [10.481, 7.232, 7.062], [5.59, 1.388, 22.559], [5.831, 1.25, 16.133], [2.088, 8.109, 23.948], [2.085, 9.363, 22.365], [9.524, 10.17, 18.458], [7.337, 5.524, 22.848], [2.4, 1.986, 19.073], [2.09, 6.637, 22.56], [7.336, 4.15, 24.318], [9.084, 9.365, 22.365], [10.837, 5.526, 22.848], [5.59, 2.857, 23.95], [8.462, 0.227, 15.683], [10.763, 6.5, 19.098], [10.935, 1.237, 18.769], [10.748, 7.972, 20.519], [9.087, 6.64, 22.558], [9.392, 2.514, 18.303], [2.018, 4.973, 18.643], [2.091, 4.111, 22.368], [10.865, 2.684, 20.314], [7.376, 10.42, 20.748], [7.252, 6.38, 19.034], [2.01, 9.087, 20.319], [5.809, 9.209, 20.138], [3.839, 1.71, 24.376], [3.837, 4.15, 24.326], [3.534, 0.212, 20.754], [9.018, 3.68, 20.221], [10.833, 1.711, 24.375], [3.839, 6.961, 24.376], [9.019, 7.639, 18.733], [8.575, 3.433, 15.463], [7.094, 2.04, 14.933], [2.091, 7.552, 18.942], [7.337, 9.401, 24.324], [9.088, 1.393, 22.55], [5.588, 6.639, 22.557], [9.094, 5.063, 18.55], [10.835, 0.275, 22.849], [2.118, 3.809, 20.288], [7.336, 6.958, 24.375], [10.837, 6.961, 24.374], [5.594, 9.364, 22.363], [5.585, 4.112, 22.367], [3.837, 0.275, 22.848], [4.785, 0.446, 18.713], [1.101, 1.667, 16.718], [2.087, 1.388, 22.565], [3.934, 6.515, 19.148], [5.589, 8.109, 23.948], [10.824, 0.034, 20.644], [3.838, 9.402, 24.317], [9.088, 2.859, 23.944], [9.032, 9.205, 20.285], [5.571, 5.107, 19.092], [9.088, 4.117, 22.362], [7.342, 1.708, 24.373], [9.087, 8.109, 23.949], [10.836, 4.152, 24.32], [7.34, 0.272, 22.848], [3.554, 5.341, 20.75], [6.573, 1.089, 13.272], [1.92, 8.599, 17.03], [5.275, 10.103, 16.906], [3.485, 6.598, 16.974], [2.088, 2.86, 23.952], [11.244, 6.821, 16.999], [3.838, 5.522, 22.853], [10.832, 9.402, 24.32], [1.74, 9.983, 18.478], [7.613, 5.306, 20.708], [9.992, 10.221, 14.237], [6.265, 6.869, 13.742], [9.684, 3.529, 13.34], [4.261, 2.769, 20.289], [1.598, 6.333, 11.925], [8.507, 9.075, 17.025], [10.889, 9.361, 15.881], [7.284, 7.921, 20.444], [10.883, 5.211, 20.665], [5.572, 7.626, 18.566], [5.88, 3.642, 14.689], [3.556, 9.349, 16.33], [5.741, 6.669, 15.797], [4.114, 3.542, 14.434], [7.307, 2.782, 20.223], [1.348, 0.318, 13.497], [9.163, 1.573, 13.729], [9.294, 3.878, 17.086], [5.827, 3.799, 20.435], [7.372, 6.246, 16.858], [2.02, 5.434, 16.814], [3.962, 8.193, 20.399]]}, "run_times": ["melt and quench of 2 cells with the learned potential PET-MAD, 64 runs (166 atoms): 2,006 to 6,921 s each on 4 vCPUs (AMD EPYC, Intel Xeon).", "r²SCAN relaxation, 128 runs (166 atoms): 451 to 1,874 s each on 16 vCPUs (AMD EPYC, Intel Xeon).", "HSE06 single point, 4 runs (166 atoms): 658 to 1,834 s each on 16 vCPUs (AMD EPYC, Intel Xeon)."]}